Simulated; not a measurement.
{"formula": "Sr2MgAu2", "space_group": "P4/mbm", "property": "orbital make-up of the electronic states", "method": {"name": "r²SCAN, with Löwdin's projections of the states", "program": "our DFT code", "known_error": "In our tests on 61 crystals, our DFT code and VASP agreed within 0.05 eV on a centre and 1 point on a share nine times in ten, but another choice of orbitals often changes a share by 10 to 60% of itself, and typically moves a centre by 0.1 eV, or by 0.3 for an early metal's d and 0.7 for a metal's p."}, "notes": ["Our DFT code projects the states on free atoms' orbitals, made orthogonal by Löwdin's method, and our own script averages over energy, so counts and shares are approximate.", "A shell's centre is the mean energy of the middle 80% of its filled states, over all its element's atoms, and its marks are the means around their 10% and 90% points. Its count includes its share of the bonds, so a formally empty shell has one too.", "Energies are from the Fermi level, and states are counted down to −12 eV. A shell may have gaps between its marks, so its centre is a mean and needn't be a level. Weight in a distant band can pull a mark far out, and the centre too.", "Densities of states are of both spins, and are converged to about 5%, except beside narrow peaks and in dips. Those at the Fermi level are averaged over about 0.1 eV, so beside a steep edge they take in its tail.", "The empty d shell of Sr is projected on for the shares, and not for the counts.", "The d shell of Sr is wide enough to take in part of the neighbours' states, so its weight at the Fermi level can be too high.", "These states are calculated without spin–orbit coupling, which would split Au 5d."], "caution": "Some of these results are doubtful; see the notes after them.", "structure": {"cell": {"a": 7.999, "c": 4.393}, "sites": [["Sr", "4g", 0.17, 0.67, 0], ["Mg", "2b", 0, 0, 0.5], ["Au", "4h", 0.3679, 0.8679, 0.5]], "relaxed_in": "r²SCAN", "starting_structure": "a calculated one from the Alexandria database"}, "values": {"filled_shells": {"Au 5d": {"electrons_per_atom": 9.9, "centre_eV": -4.82, "lower_mark_eV": -5.3, "upper_mark_eV": -4.2}}, "states_at_the_fermi_level_per_eV_per_atom": 0.54, "mean_states_per_eV_per_atom_in_ranges_from_the_fermi_level": {"−1.5 to 0 eV": 0.31, "−0.3 to 0 eV": 0.4, "0 to 0.3 eV": 0.67, "0 to 1.5 eV": 0.71}, "shares_at_the_fermi_level_percent": {"Sr 4d": 49, "Au 5d": 3, "the rest": 48}, "states_at_the_fermi_level_per_eV_per_atom_of_its_element": {"Sr 4d": 0.65, "Au 5d": 0.04}}, "ground_state": {"method": "r²SCAN", "program": "our DFT code", "energy_above_hull_meV_per_atom": 49, "magnetic_order": "none"}, "notes_on_the_results": {"notes": ["Within 1.5 eV of the Fermi level the density of states, per eV and atom and averaged over about 0.1 eV, is highest (0.99) at +0.55 eV. Within 1.5 eV of the Fermi level it is lowest (0.22) at −1.30 eV.", "The rest of the states lies in shells that aren't named, such as most elements' outer s, or in no orbital, as between the atoms. At the Fermi level it is so large that the named shells are a poor description. Most metals' empty p shells aren't projected on, so their neighbours' counts and shares take in part of that weight.", "The remaining notes are on the crystal's structure and ground state.", "Another structure of this formula, one from Alexandria in space group C2/m, lies 26 meV per atom below the crystal."]}, "run_times": {"this_property": ["Our DFT code, r²SCAN single point with density of states, 2 runs (10 atoms, 200 k-points, 1,215-point k-mesh for the density of states): 11 to 12 s each on 16 vCPUs (AMD EPYC).", "Of these, the runs added for the analysis of the shells (methods run: r²SCAN) used 2.9 vCPU-minutes.", "Of these, the runs added for the analysis of the Fermi level (methods run: r²SCAN) used 3.2 vCPU-minutes.", "A calculation may also rest on runs that weren't added for it."]}}